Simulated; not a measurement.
{"fragment": "SiH3N(C(CH3)(NCH3))(CH3)", "formula": "SiC4H12N2", "face": "CoSi₂(110)", "about": "Part of a network of reactions for the thermal atomic layer deposition of CoSi2 on itself. The slab was cut from the crystal at rev-vdW-DF2's lattice (a = 5.349 Å), and is 7.6 Å thick, with its lowest 60% of atoms held and Co and Si outermost. In rev-vdW-DF2 its surface energy is 16% above that of the lowest face that was tried, (111), at chemical potentials midway between those of the film's equilibria with its two neighbouring solids. In rev-vdW-DF2's tests of this slab with Cl, CO and an adatom, a finer k-mesh than the energies' moved an energy of adsorption by up to 0.03 eV (1.8%), a wider cell (where the site was the same) by 0.02 eV (1.3%), and more held layers by 0.03 eV (1.8%), where the percentages are of those energies' mean size.", "method": "Plane-wave PAW DFT. rev-vdW-DF2 made the structures and vibrations, from starts that learned potentials proposed, and r²SCAN+rVV10, optB88-vdW and RPBE are single points on those structures. optB88-vdW is close kin to rev-vdW-DF2, so their agreement shows little, and RPBE has no dispersion, so it binds large fragments too weakly. A star marks what is adsorbed. Each fragment is alone in its cell on a clean face, where a film that grows is crowded and rough. Energies are electronic, with no zero-point energy unless they say so. The slab is Co30Si60, with its lowest 54 atoms held, in a cell of 1.21 nm² by 25 Å, with a dipole correction. Its k-mesh is 2×2 shifted for structures and 3×3 shifted for energies, which are extrapolated from a Gaussian smearing of 0.2 eV. Each energy had a search for lower electronic states. rev-vdW-DF2's also tested for a magnet, and the other methods have spin only where it found one. Free molecules and solids were relaxed in rev-vdW-DF2 too, in cells and meshes of their own, and each method has one cutoff for them and the slab. Atoms count as bonded within 1.22 times the sum of their covalent radii plus 0.1 Å, and hollows of different stacking aren't told apart. Wavenumbers are with the slab held still, so by the reduced mass the stretch of a bond to one of its atoms is too low, by up to about half where that atom is much the lighter.", "search": "The learned potential PET-MAD relaxed 112 starts, which were made by bringing the free molecule down onto the face, so a form that lies behind a barrier isn't among them. It then tried 96 changes to the lowest. Another learned potential relaxed 144 more starts. DFT relaxed 5 of the proposed structures.", "known_errors": ["Against 9 binding energies of H, O and small molecules on Ru, Rh and Ir, derived from measurements, the mean absolute error was 0.33 eV (29% of the mean size) in rev-vdW-DF2, 0.49 (43%) in r²SCAN+rVV10, 0.33 (29%) in optB88-vdW and 0.29 (25%) in RPBE. In rev-vdW-DF2, all of them were too strong. RPBE's error is mostly that of NH₃ and two alkanes, which it binds too weakly or not at all. In rev-vdW-DF2, 7 differences between them of over 0.2 eV (0.61 on average) were 25% off, and 100% had the right sign. So rev-vdW-DF2 missed our pass mark (0.2 eV and 25%, with differences under 50% off and 85% right in sign). Trends between faces are barely tested. No measured case had a halogen, a precursor or a large ligand, or was on Mo or a compound.", "A random 75 early fragments were searched again, about three times as hard and from another seed. In rev-vdW-DF2 that found a state over 0.1 eV lower (3% of a mean formation energy) in 6 of them, by at most 0.8 eV. The larger ones among them had had about 50 to 65 starts on PET-MAD, where later ones have 112."], "first_starts_that_became_something_else_on_PET-MAD": {"SiH2N(C(CH3)(NCH3))(CH3)* + H*": 39, "[CH3][N]1[SiH3]2[N]([CH3])[C]12[CH3]*": 21, "cyclo[C(CH3)N(CH3)SiH3N(CH3)]*": 9, "[CH3][N]1[SiH]2[N]([CH3])[C]12[CH3]* + 2 H*": 4}, "adsorption_energy_eV": {"reaction": "SiH3N(C(CH3)(NCH3))(CH3)(g) → SiH3N(C(CH3)(NCH3))(CH3)*", "rev-vdW-DF2": -1.03, "r²SCAN+rVV10": -1.23, "optB88-vdW": -1.09, "RPBE": 0.59, "range": "1.82 eV, 185% of their mean size (0.20 eV without RPBE)", "signs": "differ, but only by RPBE's"}, "formation_energy_eV": {"reaction": "4 CH4(g) + 2 NH3(g) + SiH4(g) → SiH3N(C(CH3)(NCH3))(CH3)* + 7 H2(g)", "rev-vdW-DF2": 3.24, "r²SCAN+rVV10": 3.64, "optB88-vdW": 3.09, "RPBE": 5.86, "range": "2.77 eV, 70% of their mean size (0.55 eV without RPBE)", "signs": "agree"}, "desorption": {"about": "Whole, by detailed balance with an ideal gas, assuming that every collision sticks with no barrier, on 15 sites a nm². It may react sooner. The adsorbate's atoms vibrate harmonically on a rigid slab, with imaginary modes and those under 50 cm⁻¹ raised to that, which understates the entropy of what is loosely bound.", "°C": [200, 300, 400], "rev-vdW-DF2_zero_point_change_on_adsorbing_eV": 0.06, "free_energy_of_adsorption_at_10_Pa_eV": {"rev-vdW-DF2": [0.55, 0.87, 1.18], "r²SCAN+rVV10": [0.35, 0.67, 0.98], "optB88-vdW": [0.49, 0.81, 1.12]}, "log10_rate_constant_per_s": {"rev-vdW-DF2": [9.7, 11.4, 12.6], "r²SCAN+rVV10": [7.6, 9.7, 11.2], "optB88-vdW": [9.1, 10.9, 12.2], "range": [2.1, 1.7, 1.4]}, "unbound_at_this_structure_or_too_weakly_bound_for_a_rate_in": ["RPBE"]}, "in_rev-vdW-DF2": {"bonded": "N to 1 Si; N to 1 Co", "bonds_to_the_slab_Å": {"N5–Si(s)": [1.94], "N11–Co(s)": [2.23]}, "own_bonds_Å": {"C1–N5": 1.47, "N5–C6": 1.31, "C6–C7": 1.49, "C6–N11": 1.41, "N11–C12": 1.49, "N11–Si16": 1.85, "Si16–H17": 1.48, "Si16–H18": 1.48, "Si16–H19": 1.51}, "bader_charge_e": -0.14, "bader_charges_e": {"C1": 0.29, "N5": -1.34, "C6": 0.93, "C7": 0.02, "N11": -1.33, "C12": 0.26, "Si16": 2.69}, "work_function_eV": {"clean": 5.09, "with_it": 3.49}, "d_band_centre_of_the_bonded_atoms_when_clean_eV": -1.17, "largest_move_of_a_slab_atom_Å": 0.25, "wavenumbers_cm-1": "42 67 79 113 126 145 159 183 214 237 265 286 310 334 343 395 491 513 516 616 629 662 783 829 893 926 939 980 1007 1079 1082 1096 1107 1136 1256 1347 1367 1395 1405 1414 1425 1434 1443 1446 1524 2071 2194 2228 2917 2930 2945 2990 2992 3003 3004 3021 3081", "poses_and_their_eV_above_it_on_the_structures_mesh": [["N to 1 Si; N to 1 Co", 0.0], ["N to 1 Co", 0.03]], "structure_Å": "C1 0.00 0.00 2.46; H2 0.16 -0.88 1.83; H3 -0.25 -0.34 3.48; H4 0.93 0.59 2.48; N5 -1.13 0.76 1.89; C6 -1.70 1.68 2.63; C7 -1.01 2.34 3.77; H8 -0.99 3.43 3.60; H9 -1.54 2.17 4.72; H10 0.03 2.00 3.87; N11 -3.04 2.03 2.34; C12 -3.51 3.30 2.98; H13 -2.93 4.15 2.61; H14 -4.55 3.46 2.69; H15 -3.44 3.24 4.08; Si16 -4.15 0.71 3.00; H17 -5.54 0.98 2.57; H18 -3.58 -0.62 2.70; H19 -4.04 0.94 4.48; Si(s) -1.65 0.42 0.06; Co(s) -3.45 1.89 0.15"}, "doubts": ["Some of these results are doubtful; see the notes after them."], "notes_on_the_results": {"doubts": ["In DFT 1 of its 5 starts didn't stay whole, and the lowest of those became SiH2N(C(CH3)(NCH3))(CH3)* + H*, so this minimum may be a high and short-lived one, whose energy is no guide to how strongly the face binds it."]}, "run_times": ["a search for a fragment's poses with the learned potential PET-MAD (109 atoms): 1,844 s on 16 vCPUs (AMD EPYC).", "relaxations with a learned potential, and not DFT (109 atoms): 50 s on one shared H100.", "rev-vdW-DF2 relaxation of a slab, 6 runs (90 to 109 atoms): 25 to 402 s each on 16 vCPUs (AMD EPYC, Intel Xeon).", "rev-vdW-DF2 single point on a slab, with a search for lower electronic states, 4 runs (90 to 109 atoms): 59 to 1,110 s each on 16 vCPUs (AMD EPYC, Intel Xeon).", "r²SCAN+rVV10 single point on a slab, with a search for lower electronic states, 2 runs (90 to 109 atoms): 132 to 156 s each on 16 vCPUs (AMD EPYC).", "optB88-vdW single point on a slab, with a search for lower electronic states, 2 runs (90 to 109 atoms): 78 to 154 s each on 16 vCPUs (AMD EPYC, Intel Xeon).", "RPBE single point on a slab, with a search for lower electronic states, 2 runs (90 to 109 atoms): 38 to 50 s each on 16 vCPUs (AMD EPYC).", "rev-vdW-DF2 force constants of an adsorbate by finite differences in the DFT code, 4 runs (109 atoms): 477 to 954 s each on 16 vCPUs (AMD EPYC, Intel Xeon)."]}